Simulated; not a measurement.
{"formula": "Nb3TeI7", "space_group": "P3m1", "property": "doping limits", "method": {"name": "r²SCAN+rVV10 supercells of the charged native defects, at one k-point, corrected for their size, and set against HSE06's band edges", "program": "VASP 6.6.1, with our DFT code for the band edges and the permittivity, and pydefect 0.10.1 for the correction", "known_error": "Where two crystals' limits differed by 0.75 eV or more, the one with the lower value had reached the higher measured carrier density in 26 of 26 p-type pairs, mostly against three oxides, and 36 of 47 n-type ones, and in wide gaps the limits can be too hopeful by 0.7 eV or more."}, "notes": ["A limit is the Fermi level at which the first of these native defects costs nothing, and says nothing of whether a dopant dissolves or is shallow. The growth may be as rich in I as the element is at 0 K, and isn't limited by the hot gas."], "caution": "The crystal's structure or ground state is in some doubt; see the notes after the results.", "values": {"host_band_gap_eV": 1.17, "p_type_limit_above_valence_band_eV": 0.09, "n_type_limit_below_conduction_band_eV": -0.37, "growth_for_these_limits": "the best for each doping"}, "structure": {"cell": {"a": 7.67, "c": 6.949}, "sites": [["Nb", "3d", 0.132, 0.868, 0], ["Te", "1a", 0, 0, 0.2971], ["I", "1b", "1/3", "2/3", 0.7865], ["I", "3d", 0.5012, 0.4988, 0.2229], ["I", "3d", 0.8309, 0.1691, 0.7363]], "relaxed_in": "r²SCAN+rVV10", "starting_structure": "a calculated one from the Materials Project"}, "ground_state": {"method": "r²SCAN+rVV10", "program": "our DFT code", "energy_above_hull_meV_per_atom": 0, "magnetic_order": "none"}, "notes_on_the_results": {"notes": ["The limits are from vacancies of Nb, Te and I; interstitial Nb, Te and I; the antisites Nb on Te, Nb on I, Te on Nb, Te on I, I on Nb and I on Te. Net charges are in brackets, with any spin. The elements' usual charges are no guide here, so each is taken with its electrons paired at growing charges of both signs, up to one that is too great for it, and beyond 4 only as far as its ions' full charges lead. Unpaired electrons are tried where one of those states has a level for them. A listed state needn't be the defect's stable one anywhere in the gap, and at a high charge may include carriers that the host traps beside it. A defect that rebuilds its bonds in a way that wasn't calculated may cost less, which would make a limit too hopeful. The supercell has 55 atoms, and its images lie 10.3 Å apart. There, at one mean-value k-point, away from Γ, VASP relaxed 207 defect structures with PBEsol, and then, with r²SCAN+rVV10, each defect's best at each charge that it held. A relaxation stops, often at its first step in the second functional, once it is predicted to gain under 4 meV more in the first or 8 meV in the second, and that gain is counted. One that runs out of steps may have up to 50 meV left. The size correction (after Kumagai and Oba) uses a static permittivity of 7.4 to 11.0 by axis.", "Aligned by the mean electrostatic potential, HSE06's valence-band top lies 0.32 eV below r²SCAN+rVV10's, and its conduction-band bottom 0.24 eV above r²SCAN+rVV10's, whose gap is 0.61 eV with the supercell's settings. These values leave out spin–orbit coupling, which narrows the ground state's gap by 0.07 eV. The chemical potentials are bounded by the crystal's competing phases, calculated in our DFT code with r²SCAN+rVV10 at 0 K. Any lower form of its own formula is ignored.", "p-type limit: 0.09 eV, counted from the valence-band top into the gap. With the Fermi level there, I on Te (+) costs nothing. By HSE06's edges that is too near the edge to tell whether p-type doping is hindered. This is in the growth that favours p-type doping most, with chemical potentials, counted from the elements at 0 K, of −1.33 eV for Nb, −0.16 eV for Te and −0.47 eV for I, in equilibrium with solid NbTe₂ from the Materials Project and solid Nb₂Te₆I from the Materials Project.", "In that growth, with the Fermi level at the valence-band top, the formation energies, in the order in which the donors would pin it, are −0.09 eV for I on Te (+), 0.18 eV for Te on I (+), 0.60 eV for Te on I (2+, spin 1/2), 1.34 eV for Te on I (3+), 2.30 eV for the I vacancy (4+, spin 1/2), 1.82 eV for interstitial Nb (3+, spin 1), 1.22 eV for Te on Nb (2+, spin 1/2), 2.17 eV for the I vacancy (3+, spin 1), 2.45 eV for Te on Nb (3+), 4.20 eV for interstitial Nb (5+), 1.68 eV for interstitial Nb (2+, spin 3/2), 1.81 eV for interstitial Te (2+), 0.93 eV for the I vacancy (+), 1.87 eV for the I vacancy (2+, spin 1/2), 1.00 eV for Te on Nb (+, spin 1), 4.27 eV for interstitial Te (4+), 3.29 eV for interstitial Te (3+, spin 1/2), 3.60 eV for interstitial I (3+), 3.86 eV for Nb on I (3+, spin 1/2), 2.76 eV for interstitial I (2+, spin 1/2), 6.17 eV for Nb on I (4+), 3.35 eV for Nb on I (2+, spin 1), 2.09 eV for interstitial Nb (+, spin 1), 2.17 eV for interstitial Te (+, spin 1/2), 2.18 eV for interstitial I (+), 3.00 eV for the Te vacancy (+, spin 1/2), 3.80 eV for Nb on I (+, spin 1/2) and 3.99 eV for Nb on Te (+). Where a defect costs more at a greater charge, by these energies it never takes that charge with the Fermi level in the gap. I on Te (+) has 3 Nb at 2.73 Å, where Te had 3 Nb at 2.71 Å.", "n-type limit: −0.37 eV, counted from the conduction-band bottom into the gap, and so inside the band. Only with the Fermi level there would Te on I (−) cost nothing. This is in the growth that favours n-type doping most, with chemical potentials, counted from the elements at 0 K, of 0.00 eV for Nb, −1.09 eV for Te and −0.90 eV for I, in equilibrium with elemental Nb and solid Nb₃I₈ from the Materials Project.", "In that growth, with the Fermi level at the conduction-band bottom, the formation energies, in the order in which the acceptors would pin it, are 0.37 eV for Te on I (−), 0.77 eV for I on Te (−), 3.14 eV for the Nb vacancy (3−), 2.21 eV for the Nb vacancy (2−, spin 1/2), 3.04 eV for the Te vacancy (2−), 1.90 eV for the I vacancy (−), 2.07 eV for the Nb vacancy (−), 4.64 eV for interstitial Te (2−), 2.33 eV for the Te vacancy (−, spin 1/2), 2.37 eV for Nb on Te (−), 5.02 eV for I on Nb (2−), 2.97 eV for interstitial Nb (−), 3.34 eV for Te on Nb (−), 4.26 eV for I on Nb (−, spin 1/2), 4.41 eV for interstitial Te (−, spin 1/2) and 4.50 eV for interstitial I (−). Where a defect costs more at a greater charge, by these energies it never takes that charge with the Fermi level in the gap. Te on I (−) has 2 Nb at 2.69 Å, where I had 2 Nb at 2.75 Å.", "The Nb vacancy (+), the Te vacancy (2+), interstitial Nb (4+), Nb on Te (3+), Nb on Te (2+), Nb on I (6+), Nb on I (5+), I on Nb (2+), I on Nb (4+), I on Nb (+), I on Nb (3+), I on Te (3+) and I on Te (2+) are left out, since each doesn't hold that charge here, and takes electrons from the valence band or from distant atoms. The Nb vacancy (5−), the Nb vacancy (4−), the Te vacancy (4−), the Te vacancy (3−), the I vacancy (3−), the I vacancy (2−), interstitial Nb (3−), interstitial Nb (2−), interstitial Te (4−), interstitial Te (3−), interstitial I (3−), interstitial I (2−), Nb on Te (3−), Nb on Te (2−), Nb on I (2−), Nb on I (−), Te on Nb (3−), Te on Nb (2−), Te on I (3−), Te on I (2−), I on Nb (4−), I on Nb (3−), I on Te (3−) and I on Te (2−) are left out, since each doesn't hold that charge here, and gives electrons to the conduction band or to distant atoms. Whether a defect holds a charge was tested only in PBEsol or r²SCAN, so a state that is left out might be held with the Fermi level between r²SCAN's band edge and HSE06's. Both limits lie beyond r²SCAN's own band edges, so such a state could pin the Fermi level sooner. A hole or an electron in a wide orbital that is made of a band's own states is taken to move with that band's edge from r²SCAN to HSE06. The formation energies above include that change, which is 0.32 eV for the I vacancy (3+, spin 1), 0.63 eV for interstitial Nb (5+), 0.63 eV for interstitial Te (4+), 0.63 eV for interstitial I (3+), 0.32 eV for Nb on I (3+, spin 1/2), 1.26 eV for Te on Nb (3+), 0.32 eV for Te on Nb (2+, spin 1/2), 0.63 eV for Te on I (3+), 0.32 eV for Te on I (2+, spin 1/2), 0.49 eV for the Nb vacancy (3−), 0.49 eV for the Te vacancy (2−), 0.49 eV for the I vacancy (−), 0.49 eV for I on Nb (2−) and 0.49 eV for I on Te (−).", "The remaining notes are on the crystal's structure and ground state.", "At its size, the gap in r²SCAN+rVV10 is typically 20 to 40% too narrow, by our tests, and can be under half the real one."]}, "run_times": {"this_property": ["Our DFT code, r²SCAN single point, 2 runs (11 atoms): 13 s (36 k-points) and 23 s (150 k-points) on 4 vCPUs (AMD EPYC).", "Our DFT code, r²SCAN single point with band energies (11 atoms, 80 k-points, bands at 51 k-points): 15 s on 16 vCPUs (AMD EPYC).", "Our DFT code, r²SCAN single point with band energies (11 atoms, 80 k-points, bands at 10 k-points): 17 s on 4 vCPUs (AMD EPYC).", "Our DFT code, HSE06 single point (11 atoms, 48 k-points): 76 s on 16 vCPUs (Intel Xeon).", "Our DFT code, r²SCAN single point with band energies (11 atoms, 80 k-points, bands at 4 k-points): 14 s on 4 vCPUs (Intel Xeon).", "Our DFT code, r²SCAN DFPT Γ-point phonons, permittivity and Born charges with their ground state (11 atoms, 150 k-points, further k-points of its own for the field's response): 2.4 min on 16 vCPUs (Intel Xeon).", "pydefect, finite-size charge corrections, 259 runs: 2 to 4 s each on 4 vCPUs, summing to 10 min.", "Its runs, timed or not, include those on the perfect crystal, and any on an element, but not those behind its hull of competing phases."]}}